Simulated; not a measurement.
{"material": "Pm-3m Pd₃Sn(111) on P-62m Pd₂Si(11-21)", "family": "joints between two conductors", "design": {"substrate": "Pd2Si", "film": "Pd3Sn", "fit": 1}, "method": "One abrupt interface between two stoichiometric slabs in vacuum, at 0 K, with the film strained to the substrate. Indices are on the axes of each space group's standard setting. Each crystal was relaxed beforehand in r²SCAN+rVV10 in VASP. The learned potential PET-MAD ranked its faces and endings, and with D3 chose the arrangement, and but for magnetic metals and some other magnets set the film's thinning and inner displacements and each slab's far face, which DFT holds as they are. r²SCAN+rVV10 in our DFT code (PAW, 480 eV, dipole correction) relaxed up to 6 Å on each side of the interface, and the same atoms of each slab alone, for up to three pairs of endings. The values are those of the pair with the highest work of separation less the cost of its two cuts, which is the potential's less what the bare slabs gain in DFT.", "check_against_measurements": {"summary": "The works were compared with published values for 30 pairs. The 6 pairs of solid elements, whose values rest on estimated surface energies, were 0.27 J/m² off (root mean square), but the 24 of a metal on a carbide, nitride or boride, mostly measured as liquid drops and then raised by 28% (the median by which the solid metals' calculated surface energies exceed their liquids' measured surface tensions), were 1.3 J/m² too high on average, and their differences hardly beat predicting none (1.15 against 1.26 J/m²). The work functions of 41 faces, nearly all of elements, were 0.31 eV off, and 0.11 eV too low on average. Works between other compounds, and the distance, are unchecked. About a fifth of the library was added after this comparison: most of its magnets, ordered alloys and semimetals, every crystal of over 24 atoms, and those with Pr, Nd or a noble gas.", "properties": {"work of separation": {"bar": "missed, with an error in a change of 1.18 J/m², against a bar of 0.45 and 1.44 for predicting no change", "least_change_taken_as_resolved": "1.45 J/m²"}, "contact potential": {"bar": "missed, with an error in a change of 0.41 eV, against a bar of 0.30 and 0.82 for predicting no change", "least_change_taken_as_resolved": "0.45 eV"}}}, "warnings": ["Nothing tests how far the two crystals would react in time, or whether this interface could be grown. Other faces, endings or oxygen contents can give very different values."], "substrate": {"formula": "Pd2Si", "space_group": "P-62m", "lattice_lengths_A": [6.466, 6.466, 3.492], "face": "(11-21)", "cells_in_the_ending": 1, "outer_planes_before_relaxing": "Pd₂Si₂, Pd₃ at 0.6 Å, PdSi at 1.2 Å, Pd₂Si₂ at 2.5 Å", "on_the_relaxed_bare_face": "each element's outermost atom lies at a depth of 0.0 Å for Pd and 0.0 Å for Si", "bare_work_function_eV": 5.09}, "film": {"formula": "Pd3Sn", "space_group": "Pm-3m", "lattice_lengths_A": [3.993, 3.993, 3.993], "face": "(111)", "cells_in_the_ending": 1, "outer_planes_before_relaxing": "Pd₃Sn, Pd₃Sn at 2.3 Å", "on_the_relaxed_bare_face": "each element's outermost atom lies at a depth of 0.0 Å for Sn and 0.0 Å for Pd", "note": "The lattice lengths are the unstrained crystal's, and the bare levels the strained film's.", "bare_work_function_eV": 4.8}, "fit": "4 cells of Pd₃Sn(111) on 2 of Pd₂Si(11-21), with [1-21] along [11-2-6], in 106.6 Å² and 170 atoms; the film is strained by −0.8% and −2.7% in the plane and +1.7% along its normal", "values": {"work_of_separation_J_per_m2": 2.87, "shortest_distance_across_A": 2.33, "contact_potential_eV": -0.29}, "standard_errors": {}, "definitions": {"work_of_separation_J_per_m2": "The energy to part the interface into two relaxed slabs, with the film still strained.", "shortest_distance_across_A": "The shortest distance between an atom of the substrate and one of the film.", "contact_potential_eV": "The film's work function less the substrate's, on the bare faces that join."}, "search": ["the learned potential PET-MAD, with D3's dispersion, relaxed 32 placings, and has a work of separation of 3.17 J/m² for this one", "Pd₂Si ends, before relaxing and in one cell of its face, in Pd₂Si₂, Pd₃ at 0.6 Å, PdSi at 1.2 Å, Pd₂Si₂ at 2.5 Å", "Pd₃Sn ends, before relaxing and in one cell of its face, in Pd₃Sn, Pd₃Sn at 2.3 Å"], "other_endings": [], "bonding": "shortest distance across 2.33 Å (Pd–Si, the film's atom first); contacts within 1.17 times their covalent radii and 0.7 Å of both atoms' shortest: Pd–Si 11.3 per nm² at 2.33–2.80 Å, Sn–Pd 7.5 per nm² at 2.65–3.21 Å, Pd–Pd 22.5 per nm² at 2.71–3.25 Å", "structure": {"cell_A": [[-6.163, 7.252, 0.0], [-8.534, -7.252, 0.0], [0.0, 0.0, 35.84]], "symbols": "Si Pd Pd Pd Pd Pd Pd Si Si Si Pd Pd Pd Pd Pd Pd Si Si Si Pd Pd Pd Pd Pd Pd Si Si Si Pd Pd Pd Pd Pd Pd Si Si Si Pd Pd Pd Pd Pd Pd Si Si Si Pd Pd Pd Pd Pd Pd Si Si Si Pd Pd Pd Pd Pd Pd Si Si Si Pd Pd Pd Pd Pd Pd Si Si Si Pd Pd Pd Pd Pd Pd Si Si Si Pd Pd Pd Pd Pd Pd Si Si Pd Pd Pd Sn Pd Pd Pd Sn Pd Pd Pd Sn Pd Pd Pd Sn Pd Pd Pd Sn Pd Pd Pd Sn Pd Pd Pd Sn Pd Pd Pd Sn Pd Pd Pd Sn Pd Pd Pd Sn Pd Pd Pd Sn Pd Pd Pd Sn Pd Pd Pd Sn Pd Pd Pd Sn Pd Pd Pd Sn Pd Pd Pd Sn Pd Pd Pd Sn Pd Pd Pd Sn Pd Pd Pd Sn Pd Pd Pd Sn", "substrate_atoms": 90, "positions_from_the_learned_potential_A": [[-14.1, -0.7, 7.05], [-12.59, -2.48, 7.03], [-10.81, -4.56, 7.53], [-6.86, 1.67, 7.47], [-9.07, -0.2, 7.47], [-7.85, -2.75, 8.03], [-4.55, 0.05, 8.03], [-10.41, -2.11, 7.97], [-4.75, 2.69, 7.96], [-9.72, -5.84, 9.22], [-14.32, -0.44, 9.45], [-3.99, 4.68, 9.81], [-9.81, -3.45, 9.89], [-3.53, 1.87, 9.89], [-9.7, -0.69, 10.21], [-6.29, 2.21, 10.21], [-12.21, -0.03, 10.51], [-6.53, 4.8, 10.51], [-11.38, -3.9, 11.67], [-1.25, 1.47, 11.7], [-14.16, -0.64, 12.17], [-11.45, -1.53, 12.22], [-5.18, 3.81, 12.22], [-3.96, 1.25, 12.62], [-9.14, -3.16, 12.61], [-6.51, 1.88, 12.8], [-9.34, -0.53, 12.79], [-4.52, 5.32, 14.06], [-11.46, -3.79, 14.09], [-9.63, -5.88, 14.52], [-5.86, 0.46, 14.61], [-8.02, -1.46, 14.55], [-5.63, 3.25, 14.91], [-10.84, -1.16, 15.0], [-9.31, -3.44, 15.12], [-3.69, 1.44, 15.15], [-7.49, 0.02, 16.6], [-4.72, 5.38, 16.56], [-11.18, -3.81, 16.86], [-8.58, -4.8, 17.0], [-2.39, 0.57, 16.9], [-8.89, -2.01, 17.06], [-5.14, 0.7, 17.23], [-11.2, -1.32, 17.53], [-4.99, 3.09, 17.36], [-6.75, -0.7, 7.05], [-5.24, -2.48, 7.03], [-9.63, 2.7, 7.53], [-8.04, -5.58, 7.47], [-1.72, -0.2, 7.47], [-6.66, 4.5, 8.03], [-11.9, 0.05, 8.03], [-3.07, -2.11, 7.97], [-5.94, -4.57, 7.96], [-8.54, 1.41, 9.22], [-6.97, -0.44, 9.45], [-5.17, -2.57, 9.81], [-8.62, 3.8, 9.89], [-10.88, 1.87, 9.89], [-2.35, -0.69, 10.21], [-7.48, -5.04, 10.21], [-4.87, -0.03, 10.51], [-7.72, -2.45, 10.51], [-10.19, 3.35, 11.67], [-8.6, 1.47, 11.7], [-6.81, -0.64, 12.17], [-4.11, -1.53, 12.22], [-6.37, -3.45, 12.22], [-11.28, 1.26, 12.62], [-7.95, 4.1, 12.62], [-7.68, -5.38, 12.77], [-2.0, -0.52, 12.8], [-5.71, -1.92, 14.05], [-10.29, 3.47, 14.09], [-8.55, 1.31, 14.54], [-13.16, 0.41, 14.54], [-6.86, 5.81, 14.59], [-6.83, -4.04, 14.94], [-3.51, -1.13, 14.93], [-8.12, 3.79, 15.15], [-11.03, 1.43, 15.15], [-0.09, 0.07, 16.55], [-5.91, -1.86, 16.52], [-10.04, 3.37, 16.85], [-7.34, 2.4, 16.93], [-9.77, 0.6, 17.03], [-7.54, 5.2, 17.16], [-12.51, 0.88, 17.09], [-3.69, -1.49, 17.4], [-6.35, -3.95, 17.47], [-8.0, -3.62, 28.67], [-5.39, -4.53, 28.68], [-5.86, -1.8, 28.68], [-3.25, -2.71, 28.81], [-4.82, -3.02, 26.4], [-7.44, -2.11, 26.39], [-6.96, -4.85, 26.39], [-9.57, -3.93, 26.42], [-7.82, 4.82, 24.08], [-4.27, -1.53, 24.08], [-9.95, 3.01, 24.08], [-6.4, -3.34, 24.08], [-7.98, -3.63, 21.74], [-11.52, 2.69, 21.74], [-5.82, -1.87, 21.75], [-9.4, 4.5, 21.73], [-4.84, -2.99, 19.25], [-7.4, -2.18, 19.33], [-6.98, -4.9, 19.5], [-5.34, -0.32, 19.64], [-3.73, 0.01, 28.67], [-1.12, -0.9, 28.68], [-1.59, 1.82, 28.68], [-7.52, -6.34, 28.81], [-0.55, 0.6, 26.4], [-3.17, 1.51, 26.39], [-2.7, -1.22, 26.39], [-5.3, -0.31, 26.42], [-12.09, 1.19, 24.08], [-8.53, -5.15, 24.08], [-5.69, 6.63, 24.08], [-2.13, 0.29, 24.08], [-3.69, 0.01, 21.79], [-1.08, -0.9, 21.75], [-1.54, 1.79, 21.66], [-13.67, 0.86, 21.79], [-0.53, 0.5, 19.05], [-3.2, 1.56, 19.34], [-2.72, -1.15, 19.49], [-9.61, -3.98, 19.37], [-4.68, 5.45, 28.67], [-10.6, -2.71, 28.68], [-11.07, 0.01, 28.68], [-8.47, -0.9, 28.81], [-10.03, -1.21, 26.4], [-12.65, -0.3, 26.39], [-3.64, 4.22, 26.39], [-6.25, 5.13, 26.42], [-6.87, -0.62, 24.08], [-9.48, 0.29, 24.08], [-9.01, -2.43, 24.08], [-11.61, -1.53, 24.08], [-4.64, 5.38, 21.75], [-10.6, -2.77, 21.73], [-11.04, -0.03, 21.79], [-8.41, -0.92, 21.76], [-9.98, -1.22, 19.52], [-12.6, -0.33, 19.49], [-3.7, 4.28, 19.23], [-10.46, 1.55, 19.44], [-8.95, 1.82, 28.67], [-6.34, 0.91, 28.68], [-6.81, 3.64, 28.68], [-4.2, 2.72, 28.81], [-5.76, 2.42, 26.4], [-8.39, 3.32, 26.39], [-7.91, 0.59, 26.39], [-10.52, 1.51, 26.42], [-2.61, 3.01, 24.08], [-5.21, 3.91, 24.08], [-4.74, 1.19, 24.08], [-7.35, 2.1, 24.08], [-8.92, 1.77, 21.69], [-6.35, 0.89, 21.78], [-6.82, 3.6, 21.78], [-4.17, 2.7, 21.72], [-5.82, 2.43, 19.47], [-8.41, 3.35, 19.36], [-7.84, 0.56, 19.11], [-6.26, 5.13, 19.53]], "relaxed_positions_A": [[-14.1, -0.7, 7.05], [-12.59, -2.48, 7.03], [-10.81, -4.56, 7.53], [-6.86, 1.67, 7.47], [-9.07, -0.2, 7.47], [-7.85, -2.75, 8.03], [-4.55, 0.05, 8.03], [-10.41, -2.11, 7.97], [-4.75, 2.69, 7.96], [-9.72, -5.84, 9.22], [-14.32, -0.44, 9.45], [-3.99, 4.68, 9.81], [-9.81, -3.45, 9.89], [-3.53, 1.87, 9.89], [-9.7, -0.69, 10.21], [-6.29, 2.21, 10.21], [-12.21, -0.03, 10.51], [-6.53, 4.8, 10.51], [-11.38, -3.9, 11.67], [-1.25, 1.47, 11.7], [-14.16, -0.64, 12.17], [-11.45, -1.53, 12.22], [-5.18, 3.81, 12.22], [-3.95, 1.26, 12.64], [-9.14, -3.16, 12.62], [-6.52, 1.89, 12.81], [-9.35, -0.53, 12.78], [-4.53, 5.34, 14.05], [-11.48, -3.77, 14.09], [-9.64, -5.85, 14.54], [-5.85, 0.48, 14.62], [-8.04, -1.44, 14.56], [-5.64, 3.27, 14.92], [-10.85, -1.1, 15.01], [-9.33, -3.42, 15.14], [-3.69, 1.47, 15.15], [-7.49, 0.04, 16.59], [-4.71, 5.4, 16.53], [-11.2, -3.84, 16.87], [-8.6, -4.8, 17.02], [-2.41, 0.56, 16.9], [-8.87, -2.0, 17.09], [-5.16, 0.74, 17.26], [-11.19, -1.33, 17.54], [-5.0, 3.13, 17.38], [-6.75, -0.7, 7.05], [-5.24, -2.48, 7.03], [-9.63, 2.7, 7.53], [-8.04, -5.58, 7.47], [-1.72, -0.2, 7.47], [-6.66, 4.5, 8.03], [-11.9, 0.05, 8.03], [-3.07, -2.11, 7.97], [-5.94, -4.57, 7.96], [-8.54, 1.41, 9.22], [-6.97, -0.44, 9.45], [-5.17, -2.57, 9.81], [-8.62, 3.8, 9.89], [-10.88, 1.87, 9.89], [-2.35, -0.69, 10.21], [-7.48, -5.04, 10.21], [-4.87, -0.03, 10.51], [-7.72, -2.45, 10.51], [-10.19, 3.35, 11.67], [-8.6, 1.47, 11.7], [-6.81, -0.64, 12.17], [-4.11, -1.53, 12.22], [-6.37, -3.45, 12.22], [-11.28, 1.26, 12.63], [-7.95, 4.1, 12.64], [-7.68, -5.38, 12.77], [-2.0, -0.52, 12.8], [-5.72, -1.92, 14.04], [-10.3, 3.48, 14.1], [-8.56, 1.32, 14.57], [-13.17, 0.44, 14.55], [-6.88, 5.83, 14.6], [-6.85, -4.01, 14.96], [-3.52, -1.11, 14.93], [-8.15, 3.82, 15.15], [-11.02, 1.45, 15.16], [-0.09, 0.08, 16.55], [-5.9, -1.84, 16.51], [-10.05, 3.38, 16.86], [-7.35, 2.44, 16.93], [-9.76, 0.6, 17.05], [-7.53, 5.22, 17.19], [-12.5, 0.92, 17.11], [-3.69, -1.5, 17.41], [-6.38, -3.9, 17.48], [-7.99, -3.62, 28.72], [-5.38, -4.53, 28.72], [-5.85, -1.81, 28.72], [-3.24, -2.72, 28.85], [-4.81, -3.03, 26.44], [-7.43, -2.12, 26.44], [-6.95, -4.85, 26.44], [-9.56, -3.93, 26.46], [-7.81, 4.82, 24.12], [-4.26, -1.53, 24.12], [-9.94, 3.0, 24.12], [-6.39, -3.34, 24.12], [-7.96, -3.65, 21.8], [-11.5, 2.7, 21.74], [-5.81, -1.87, 21.79], [-9.38, 4.49, 21.79], [-4.86, -2.96, 19.25], [-7.42, -2.16, 19.41], [-7.0, -4.87, 19.51], [-5.35, -0.3, 19.68], [-3.72, 0.0, 28.72], [-1.11, -0.9, 28.72], [-1.58, 1.82, 28.72], [-7.51, -6.34, 28.85], [-0.54, 0.6, 26.44], [-3.16, 1.51, 26.44], [-2.69, -1.22, 26.44], [-5.29, -0.31, 26.46], [-12.08, 1.19, 24.12], [-8.52, -5.15, 24.12], [-5.68, 6.63, 24.12], [-2.12, 0.28, 24.12], [-3.68, 0.01, 21.82], [-1.07, -0.9, 21.79], [-1.52, 1.78, 21.65], [-13.65, 0.86, 21.84], [-0.54, 0.51, 19.05], [-3.19, 1.57, 19.37], [-2.71, -1.14, 19.51], [-9.61, -3.94, 19.41], [-4.67, 5.44, 28.72], [-10.59, -2.72, 28.72], [-11.06, 0.01, 28.72], [-8.46, -0.9, 28.85], [-10.02, -1.21, 26.44], [-12.64, -0.3, 26.44], [-3.63, 4.21, 26.44], [-6.24, 5.13, 26.46], [-6.86, -0.62, 24.12], [-9.47, 0.28, 24.12], [-9.0, -2.44, 24.12], [-11.6, -1.53, 24.12], [-4.63, 5.38, 21.78], [-10.58, -2.78, 21.73], [-11.03, -0.04, 21.84], [-8.4, -0.94, 21.81], [-9.99, -1.17, 19.53], [-12.61, -0.3, 19.53], [-3.71, 4.31, 19.23], [-10.47, 1.56, 19.47], [-8.94, 1.82, 28.72], [-6.33, 0.91, 28.72], [-6.8, 3.63, 28.72], [-4.19, 2.72, 28.85], [-5.75, 2.41, 26.44], [-8.38, 3.32, 26.44], [-7.9, 0.59, 26.44], [-10.51, 1.5, 26.46], [-2.6, 3.0, 24.12], [-5.2, 3.91, 24.12], [-4.73, 1.19, 24.12], [-7.34, 2.1, 24.12], [-8.9, 1.76, 21.7], [-6.34, 0.89, 21.82], [-6.81, 3.6, 21.8], [-4.15, 2.7, 21.78], [-5.82, 2.44, 19.49], [-8.42, 3.35, 19.39], [-7.82, 0.58, 19.09], [-6.27, 5.16, 19.58]], "largest_force_eV_per_A": 0.024}, "run_times": ["structure search with the learned potential PET-MAD and D3 (170 atoms): 269 s on 16 vCPUs (AMD EPYC).", "r²SCAN+rVV10 relaxation of a slab in our DFT code, 3 runs (80 to 170 atoms): 60 to 523 s each on 16 vCPUs (AMD EPYC).", "r²SCAN+rVV10 single point of a slab in our DFT code (170 atoms): 471 s on 60 vCPUs (Intel Xeon).", "r²SCAN+rVV10 single point of a slab in our DFT code, 2 runs (80 to 90 atoms): 98 to 159 s each on 16 vCPUs (Intel Xeon)."]}